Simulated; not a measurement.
{"material": "amorphous SiO₂/largely crystalline HfO₂ with an oxide layer of 50% Ba and 50% Yb", "family": "dipole layers between amorphous silica and largely crystalline hafnia", "design": {"dopant": "Ba", "codopant": "Yb", "share": 50}, "added_cations_1e14_per_cm2": {"Ba": 3.63, "Yb": 3.63}, "method": "Learned potentials made this structure. NEP89 quenched the two films, and PET-MAD relaxed them, and then, with every mass set to 25 u, melted the middle of the stack at 5000 K, held it at 3200 K for 4.5 ps, cooled it to 1400 K in 9 ps and then to 100 K, and relaxed it. r²SCAN in VASP at 420 eV (PAW, Γ point, dipole correction) then relaxed it for up to 12 steps, towards 0.12 eV/Å. Atoms tagged 0 stayed where the potentials put them, and those tagged 2 moved as one body. A threshold shift is the vacuum step of a blank, which is the same stack with a layer of HfO₂, less this stack's. The learned potential is poor for open 4f shells, so it melted Lu in place of Yb, and only the DFT relaxation tells the two apart. There Yb is trivalent, with its 4f electrons held in the core, so their levels are left out of the gap. Our DFT code has no PAW file of Eu, Gd or Yb with 4f in the core, so VASP calculated these cells. The undoped ones are our DFT code's.", "check_against_measurements": "This method missed its check: for six elements, differences between mean shifts were 0.32 V off, where 0.25 was allowed and predicting no change gives 0.44. That supports a large change's direction, and not its size. The other quantities are unchecked. No measured shift was compared for Ba. No measured shift was compared for Yb.", "limits": "There is no silicon channel, gate metal or fixed charge, and the layer was put at the interface by hand. The potentials have no explicit long-range electrostatics. PET-MAD's energies favour large dipoles more than r²SCAN's do, so it probably exaggerates differences between layers. The slab's free faces can set its gap. The melt's height is fixed by an assumed volume for each oxide, which the added thickness mostly repeats.", "note": "This is one small glass. Its step scatters from glass to glass by 0.6 to 1.2 V, depending on the layer, so only the mean of many is a prediction. A state's shares are of its weight inside VASP's PAW spheres, and another division would give other shares.", "zero_of_the_shifts": "The blank only adds HfO₂ to HfO₂, which should shift nothing, yet its vacuum step lies 0.26 ± 0.05 V from that of the stack with no layer, for an unknown cause. So the zero of these shifts is unsure by about that much, and those from the blank were mostly more negative than the measured ones.", "threshold_shift_of_all_cells_V": {"mean": -0.922, "standard_error": 0.08, "cells": 127, "mean_from_the_stack_with_no_layer": -0.654}, "r2SCAN": {"vacuum_step_hafnia_less_silica_eV": -0.574, "slab_gap_eV": 3.933, "highest_filled_state_shares": {"O": 0.96, "Si": 0.0, "Hf": 0.0, "Yb": 0.02, "Ba": 0.02}, "lowest_empty_state_shares": {"O": 0.25, "Si": 0.02, "Hf": 0.64, "Yb": 0.05, "Ba": 0.03}, "threshold_shift_V": -1.122, "largest_force_left_eV_per_angstrom": 0.158, "dopants": {"Ba": {"effective_coordination_number": 4.9, "oxygen_bond_angstrom": 2.665, "share_of_its_oxygens_on_Si": 0.39, "share_of_its_oxygens_on_Hf": 0.5}, "Yb": {"effective_coordination_number": 4.46, "oxygen_bond_angstrom": 2.152, "share_of_its_oxygens_on_Si": 0.47, "share_of_its_oxygens_on_Hf": 0.41}}, "Si_O_Si_bridges": 44, "oxygens_on_one_Si": 8, "O_O_bonds": 0}, "structure_from_the_learned_potentials": {"cell_angstrom": [10.5, 10.5, 29.0], "elements": "O O O O O Si Si O O O O O O O Si O O Si O O O Si Si Si Si O O Si O O O Si O Si O O O O O O O Si O O O Si O Si O O Si Si O O Si O Si O O Si Si O O O Si O Si O O Si O Si O O O O Hf Hf O Hf Hf O O O O O O O O Hf O O Hf Hf O Hf O Hf Hf O O O Hf O Hf Hf O Hf O Hf O O O O Hf O Hf Hf O Hf O Hf O Hf O O O O O O O O O O O O O O O Hf Hf Hf O O Yb O O Ba O Yb O O Yb Ba Yb Ba Ba O O O O O", "tags": "000100001100000111100001011101001111100100100110101111101101001110011110211212212211111222212122211111211222112122121222111211122212112221212112111111111111111111", "positions_angstrom": [[8.595, 2.858, 5.002], [7.49, 2.323, 7.312], [4.572, 2.184, 7.597], [6.641, 9.58, 14.039], [8.938, 7.068, 8.254], [7.246, 3.088, 5.903], [4.482, 1.883, 6.008], [7.182, 4.684, 6.186], [9.252, 3.813, 14.5], [4.594, 8.843, 9.86], [0.291, 10.341, 7.667], [3.583, 8.041, 5.55], [9.866, 8.601, 5.961], [5.073, 6.066, 6.114], [10.054, 2.414, 5.604], [9.527, 4.542, 11.824], [5.028, 5.414, 11.193], [4.327, 4.011, 10.722], [4.059, 3.123, 12.024], [5.875, 2.416, 5.324], [7.478, 7.368, 6.152], [3.532, 6.531, 6.154], [8.811, 2.454, 8.234], [6.765, 8.91, 12.608], [6.568, 6.095, 6.689], [8.696, 3.666, 9.317], [2.021, 8.828, 10.05], [10.144, 3.726, 13.106], [2.935, 6.519, 7.675], [3.262, 4.45, 9.609], [10.207, 0.818, 5.266], [3.209, 9.513, 6.138], [1.107, 4.261, 13.308], [9.768, 8.883, 11.617], [9.979, 2.14, 12.627], [6.351, 10.122, 11.481], [9.004, 1.142, 9.138], [2.65, 5.409, 5.341], [6.499, 6.269, 8.31], [3.474, 0.676, 9.556], [4.184, 0.282, 5.762], [2.167, 3.931, 5.882], [1.419, 6.188, 9.638], [8.343, 9.506, 7.779], [10.048, 2.59, 7.214], [7.648, 6.869, 9.265], [5.222, 2.773, 9.942], [9.527, 10.202, 8.676], [7.909, 5.874, 10.468], [0.786, 3.398, 5.178], [4.482, 6.54, 12.267], [6.049, 9.515, 9.96], [9.712, 9.401, 10.07], [5.661, 7.726, 12.341], [1.712, 7.366, 10.758], [2.064, 4.099, 7.516], [3.241, 9.555, 9.314], [9.527, 0.771, 14.886], [1.741, 9.798, 5.542], [8.322, 4.311, 10.792], [8.673, 8.107, 6.985], [3.147, 9.31, 7.74], [0.34, 7.646, 11.597], [1.501, 1.028, 13.93], [10.466, 0.879, 13.519], [3.262, 2.797, 5.477], [2.335, 5.307, 8.587], [7.102, 8.329, 9.752], [6.007, 0.398, 9.084], [4.79, 1.508, 9.014], [10.252, 10.014, 12.639], [0.245, 10.005, 6.077], [4.053, 2.673, 23.931], [5.161, 2.636, 20.306], [5.396, 4.398, 18.364], [1.611, 2.672, 23.992], [9.028, 0.942, 19.821], [2.761, 4.422, 23.566], [9.261, 7.921, 21.977], [1.198, 9.409, 18.518], [0.172, 6.171, 22.467], [9.302, 9.677, 23.927], [5.16, 6.192, 20.279], [2.632, 6.119, 20.213], [2.391, 7.725, 18.246], [5.134, 9.685, 20.307], [5.8, 2.241, 14.022], [9.301, 2.676, 23.93], [6.86, 2.674, 23.984], [2.76, 0.921, 23.565], [6.54, 0.924, 22.166], [7.931, 9.618, 20.179], [8.007, 4.423, 23.558], [3.882, 4.393, 19.824], [1.611, 9.67, 23.99], [0.174, 2.673, 22.461], [9.263, 0.93, 21.974], [1.203, 2.704, 18.473], [3.704, 0.884, 19.816], [7.654, 7.987, 18.326], [2.451, 4.51, 18.249], [2.191, 0.811, 18.266], [2.76, 7.92, 23.567], [5.012, 0.979, 18.243], [1.236, 6.092, 18.769], [5.422, 6.174, 22.457], [6.536, 4.424, 22.168], [8.007, 7.923, 23.559], [6.566, 9.616, 16.661], [6.348, 2.53, 18.47], [4.013, 0.924, 21.98], [10.347, 7.725, 18.353], [6.86, 6.174, 23.983], [4.053, 9.676, 23.937], [8.988, 7.879, 19.841], [4.012, 7.928, 21.98], [3.768, 7.863, 19.888], [8.01, 0.924, 23.557], [1.289, 0.923, 22.176], [0.176, 9.671, 22.46], [10.432, 6.15, 20.374], [9.184, 4.393, 19.926], [2.682, 2.665, 19.954], [5.423, 2.673, 22.458], [7.538, 0.824, 18.48], [10.353, 4.456, 18.285], [10.449, 2.668, 20.332], [1.287, 4.424, 22.18], [1.613, 6.171, 23.998], [4.056, 6.174, 23.934], [10.405, 9.731, 20.129], [6.861, 9.674, 23.985], [5.053, 7.928, 18.315], [2.656, 9.583, 20.021], [9.258, 4.43, 21.975], [4.009, 4.428, 21.977], [9.302, 6.173, 23.939], [10.044, 1.401, 18.136], [1.288, 7.918, 22.178], [6.448, 9.643, 18.674], [5.422, 9.674, 22.462], [6.341, 6.318, 18.354], [7.938, 5.939, 19.637], [6.538, 7.925, 22.168], [5.927, 1.95, 12.057], [6.478, 6.278, 16.421], [3.016, 7.05, 11.684], [4.581, 8.031, 15.655], [7.897, 2.898, 19.736], [9.395, 2.436, 16.168], [4.362, 5.982, 13.76], [7.143, 2.622, 16.575], [1.994, 0.634, 15.925], [6.792, 4.594, 14.523], [5.913, 0.76, 15.526], [3.004, 3.574, 14.38], [8.829, 8.781, 15.924], [7.212, 3.476, 11.602], [1.15, 2.601, 16.434], [3.965, 0.135, 15.553], [0.854, 9.533, 16.573], [8.296, 8.421, 12.222]]}, "structure_after_r2SCAN": {"cell_angstrom": [10.5, 10.5, 29.0], "elements": "O O O O O Si Si O O O O O O O Si O O Si O O O Si Si Si Si O O Si O O O Si O Si O O O O O O O Si O O O Si O Si O O Si Si O O Si O Si O O Si Si O O O Si O Si O O Si O Si O O O O Hf Hf O Hf Hf O O O O O O O O Hf O O Hf Hf O Hf O Hf Hf O O O Hf O Hf Hf O Hf O Hf O O O O Hf O Hf Hf O Hf O Hf O Hf O O O O O O O O O O O O O O O Hf Hf Hf O O Yb O O Ba O Yb O O Yb Ba Yb Ba Ba O O O O O", "tags": "000100001100000111100001011101001111100100100110101111101101001110011110211212212211111222212122211111211222112122121222111211122212112221212112111111111111111111", "positions_angstrom": [[8.595, 2.858, 5.002], [7.49, 2.323, 7.312], [4.572, 2.184, 7.597], [6.898, 9.625, 13.904], [8.938, 7.068, 8.254], [7.246, 3.088, 5.903], [4.482, 1.883, 6.008], [7.182, 4.684, 6.186], [9.93, 3.72, 14.447], [4.665, 8.82, 9.814], [0.291, 10.341, 7.667], [3.583, 8.041, 5.55], [9.866, 8.601, 5.961], [5.073, 6.066, 6.114], [10.054, 2.414, 5.604], [9.66, 4.45, 11.832], [5.165, 5.408, 11.092], [4.415, 4.011, 10.673], [4.202, 3.139, 12.004], [5.875, 2.416, 5.324], [7.478, 7.368, 6.152], [3.532, 6.531, 6.154], [8.811, 2.454, 8.234], [6.945, 8.922, 12.499], [6.568, 6.095, 6.689], [8.754, 3.662, 9.312], [2.103, 8.783, 10.062], [10.638, 3.72, 12.952], [2.935, 6.519, 7.675], [3.318, 4.455, 9.586], [10.207, 0.818, 5.266], [3.209, 9.513, 6.138], [1.549, 4.42, 12.972], [9.941, 8.862, 11.556], [10.607, 2.126, 12.498], [6.473, 10.125, 11.391], [8.988, 1.134, 9.139], [2.65, 5.409, 5.341], [6.499, 6.269, 8.31], [3.542, 0.656, 9.575], [4.184, 0.282, 5.762], [2.167, 3.931, 5.882], [1.45, 6.165, 9.662], [8.343, 9.506, 7.779], [10.048, 2.59, 7.214], [7.672, 6.821, 9.277], [5.301, 2.759, 9.906], [9.527, 10.202, 8.676], [7.987, 5.822, 10.474], [0.786, 3.398, 5.178], [4.682, 6.532, 12.198], [6.118, 9.5, 9.893], [9.813, 9.364, 10.018], [5.836, 7.742, 12.251], [1.839, 7.317, 10.782], [2.064, 4.099, 7.516], [3.297, 9.538, 9.316], [10.308, 0.725, 14.801], [1.741, 9.798, 5.542], [8.43, 4.265, 10.811], [8.673, 8.107, 6.985], [3.147, 9.31, 7.74], [0.47, 7.598, 11.624], [2.139, 0.757, 13.59], [11.061, 0.809, 13.33], [3.262, 2.797, 5.477], [2.335, 5.307, 8.587], [7.161, 8.296, 9.745], [6.044, 0.364, 8.99], [4.843, 1.492, 8.999], [10.5, 10.004, 12.518], [0.245, 10.005, 6.077], [5.051, 2.436, 23.677], [6.13, 2.406, 20.083], [6.358, 4.201, 18.17], [2.609, 2.436, 23.738], [9.995, 0.711, 19.602], [3.759, 4.185, 23.312], [10.259, 7.685, 21.723], [2.162, 9.168, 18.279], [1.17, 5.934, 22.213], [10.3, 9.44, 23.673], [6.149, 5.975, 20.045], [3.623, 5.892, 19.96], [3.378, 7.49, 17.99], [6.119, 9.487, 20.06], [6.031, 2.182, 14.069], [10.299, 2.439, 23.676], [7.858, 2.437, 23.73], [3.758, 0.685, 23.311], [7.538, 0.687, 21.912], [8.937, 9.367, 19.928], [9.005, 4.186, 23.304], [4.85, 4.172, 19.59], [2.609, 9.433, 23.736], [1.172, 2.437, 22.207], [10.261, 0.693, 21.72], [2.156, 2.471, 18.268], [4.659, 0.653, 19.559], [8.637, 7.772, 18.068], [3.413, 4.28, 18.008], [3.089, 0.593, 18.037], [3.758, 7.684, 23.313], [5.928, 0.818, 17.96], [2.216, 5.864, 18.539], [6.42, 5.937, 22.203], [7.534, 4.187, 21.913], [9.005, 7.686, 23.305], [7.469, 9.503, 16.452], [7.296, 2.328, 18.319], [5.011, 0.687, 21.726], [11.346, 7.472, 18.153], [7.858, 5.938, 23.729], [5.051, 9.439, 23.683], [9.973, 7.638, 19.597], [5.01, 7.691, 21.726], [4.748, 7.638, 19.658], [9.008, 0.687, 23.303], [2.287, 0.686, 21.922], [1.174, 9.434, 22.206], [11.431, 5.899, 20.139], [10.17, 4.179, 19.696], [3.672, 2.442, 19.701], [6.421, 2.437, 22.204], [8.448, 0.633, 18.347], [11.307, 4.232, 18.042], [11.449, 2.455, 20.092], [2.285, 4.188, 21.926], [2.611, 5.934, 23.744], [5.054, 5.937, 23.68], [11.402, 9.512, 19.886], [7.859, 9.438, 23.731], [6.045, 7.716, 18.121], [3.644, 9.35, 19.756], [10.256, 4.193, 21.721], [5.007, 4.191, 21.723], [10.3, 5.936, 23.684], [10.962, 1.206, 17.926], [2.286, 7.681, 21.924], [7.437, 9.405, 18.446], [6.42, 9.438, 22.207], [7.314, 6.114, 18.136], [8.938, 5.722, 19.376], [7.536, 7.688, 21.914], [5.969, 1.905, 12.086], [7.371, 6.104, 16.209], [3.186, 7.015, 11.652], [5.305, 7.858, 15.568], [8.889, 2.705, 19.51], [10.183, 2.349, 16.105], [4.662, 5.975, 13.695], [7.971, 2.462, 16.413], [2.656, 0.444, 15.624], [7.428, 4.346, 14.414], [6.467, 0.636, 15.535], [3.379, 3.759, 14.361], [9.677, 8.608, 15.641], [7.331, 3.396, 11.614], [1.984, 2.442, 16.22], [4.593, -0.178, 15.52], [1.645, 9.316, 16.38], [8.472, 8.417, 12.145]]}, "run_times": ["melt and quench of 2 cells with the learned potential PET-MAD, 64 runs (162 atoms): 2,030 to 5,521 s each on 4 vCPUs (AMD EPYC, Intel Xeon).", "r²SCAN relaxation in VASP, 128 runs (162 atoms): 865 to 6,816 s each on 16 vCPUs (AMD EPYC, Intel Xeon).", "HSE06 single point in VASP, 4 runs (162 atoms): 1,138 to 2,024 s each on 16 vCPUs (AMD EPYC, Intel Xeon)."]}